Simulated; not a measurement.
{"material": "WSeS on SnS₂", "family": "stacked monolayers of unlike semiconductors", "design": {"first": "SnS2", "second": "WSeS"}, "what": "The band offsets of one monolayer on another. The barrier for an electron is the second sheet's conduction edge less the first's, and for a hole the first's valence edge less the second's. Where a sheet's two faces are of different elements, the one named last faces the other sheet. A polar sheet's free structure may be given either way up. No sheet's stability was tested. Structures are Cartesian, in Å.", "method": "Each free sheet is relaxed in r²SCAN+rVV10 within its structure type, after a rough relaxation in PBEsol. Its band edges against the vacuum are HSE06's, with r²SCAN's shift by spin–orbit coupling. A slightly strained common cell, relaxed in r²SCAN+rVV10, adds the dipole that joining makes. It stands for a twisted or incommensurate stack, on which the spacing and binding depend. The sheets' mixing of states and screening of each other are left out, as are excitons, and an alloy is one ordered cell. All is in VASP, without spin polarisation.", "check_against_measurements": {"summary": "No barrier for electrons was scored against a measurement in this family. Five between dichalcogenides of Mo, W or Pt were missed by 0.07 eV on average (Baranowski 2017, Li 2021, Catanzaro 2023, Zhao 2024, Zhang 2025). The one that was found for another sheet, from MoS₂ into BN, is converted from two measurements for holes that disagree (Xing 2020, Huberich 2026), and the calculation is 1.3 eV under their mean. The barrier for holes failed its check, mostly through doubtful measurements that it missed by up to 2.8 eV, as from WSe₂ into SnS₂ (Zribi 2019). It was 0.4 to 0.5 eV too small into BN from three dichalcogenides (Ulstrup 2019, Sushko 2020, Magorrian 2022), and 0.4 too large from MoSe₂ into PbI₂ (Xiao 2020). From WS₂ into GaS it is 0.97 eV, against 0.58 for stoichiometric GaS and 0.92 for a sulphur-poor film (Lu 2021). The least change below is a guess from those misses. No binding energy was checked.", "properties": {"barrier for electrons": {"bar": "unchecked", "least_change_taken_as_resolved": "0.6 eV"}}, "failed": {"barrier for holes": "an error in a change of 1.12 eV, against a bar of 0.35 and 1.07 for predicting no change, mostly through three doubtful measurements among nine"}}, "first": {"name": "SnS2", "formula": "SnS2", "structure_type": "octahedra, like CdI₂", "edges_against_the_facing_vacuum_eV": {"r2SCAN": {"valence": -7.094, "conduction": -5.125}, "HSE06": {"valence": -7.396, "conduction": -4.936}, "HSE06_with_spin_orbit_shift": {"valence": -7.391, "conduction": -4.934}}, "edges_in_this_cell's_zone": ["0.28 Å⁻¹ from Γ", "M"], "gap_eV": 2.457, "least_direct_gap_eV": 2.74, "vacuum_rise_from_far_to_facing_side_eV": 0.0, "before_relaxing": {"symbols": ["S", "Sn", "S"], "cell": [[3.4892, 0.0, 0.0], [-1.7446, 3.021736, 0.0], [0.0, 0.0, 16.753491]], "positions": [[-0.0, 2.014491, 7.0], [0.0, 0.0, 8.376745], [1.7446, 1.007245, 9.753491]]}, "relaxed": {"symbols": ["S", "Sn", "S"], "cell": [[3.656027, 0.0, 0.0], [-1.828014, 3.166213, 0.0], [0.0, 0.0, 16.933342]], "positions": [[-0.0, 2.110808, 7.0], [-0.0, 0.0, 8.466671], [1.828014, 1.055404, 9.933342]]}}, "second": {"name": "WSeS", "formula": "WSeS", "structure_type": "trigonal prisms, like MoS₂", "edges_against_the_facing_vacuum_eV": {"r2SCAN": {"valence": -5.966, "conduction": -4.127}, "HSE06": {"valence": -6.168, "conduction": -3.981}, "HSE06_with_spin_orbit_shift": {"valence": -5.938, "conduction": -4.034}}, "edges_in_this_cell's_zone": ["K", "K"], "gap_eV": 1.904, "least_direct_gap_eV": 1.904, "vacuum_rise_from_far_to_facing_side_eV": 0.709, "before_relaxing": {"symbols": ["S", "W", "Se"], "cell": [[3.1702, 0.0, 0.0], [-1.5851, 2.745474, 0.0], [0.0, 0.0, 17.387262]], "positions": [[0.0, 1.830316, 7.0], [0.0, 0.0, 8.583144], [0.0, 1.830316, 10.387262]]}, "relaxed": {"symbols": ["S", "W", "Se"], "cell": [[3.237731, 0.0, 0.0], [-1.618866, 2.803957, 0.0], [0.0, 0.0, 17.230382]], "positions": [[-0.0, 1.869305, 7.0], [-0.0, 0.0, 8.529773], [-0.0, 1.869305, 10.230382]]}}, "alignment": "type II, with electrons in SnS₂ and holes in WSeS, 1.00 eV apart", "barriers_from_first_into_second_eV": {"electron": 0.906, "hole": -1.459}, "stack": {"principal_strains": [[0.0114, 0.0114], [-0.011, -0.011]], "spacing_A": 3.394, "rigid_binding_meV_per_A2": 14.9, "rise_of_second_sheet_by_the_dipole_eV": 0.007, "before_relaxing": {"symbols": ["S", "Sn", "S", "S", "Sn", "S", "S", "Sn", "S", "S", "W", "Se", "S", "W", "Se", "S", "W", "Se", "S", "W", "Se"], "cell": [[6.404343, 0.0, 0.0], [-3.202171, 5.546323, 0.0], [0.0, 0.0, 23.565724]], "positions": [[2.134781, 3.697548, 7.0], [1e-06, 3.697549, 8.466671], [1.067391, 1.848774, 9.933342], [2.13478, -0.0, 7.0], [0.0, 0.0, 8.466671], [-2.134781, 3.697548, 9.933342], [-1.067391, 1.848774, 7.0], [3.202172, 1.848774, 8.466671], [4.269562, -1e-06, 9.933342], [0.31, 2.018774, 13.335342], [-1.291085, 2.943162, 14.865115], [0.31, 2.018774, 16.565724], [3.512172, 2.018774, 13.335342], [1.911086, 2.943162, 14.865115], [3.512172, 2.018774, 16.565724], [-1.291085, 4.791935, 13.335342], [0.31, 0.17, 14.865115], [-1.291085, 4.791935, 16.565724], [1.911087, 4.791935, 13.335342], [3.512172, 0.17, 14.865115], [1.911087, 4.791935, 16.565724]]}, "relaxed": {"symbols": ["S", "Sn", "S", "S", "Sn", "S", "S", "Sn", "S", "S", "W", "Se", "S", "W", "Se", "S", "W", "Se", "S", "W", "Se"], "cell": [[6.404343, 0.0, 0.0], [-3.202171, 5.546323, 0.0], [0.0, 0.0, 23.562478]], "positions": [[2.134116, 3.698954, 7.001044], [-0.000548, 3.698121, 8.45646], [1.072896, 1.847621, 9.908041], [2.133806, -0.001577, 7.0], [5.2e-05, -0.000439, 8.456487], [4.267418, 3.694867, 9.912745], [5.337863, 1.848786, 7.001359], [3.201907, 1.848481, 8.457004], [1.063453, 5.54986, 9.911506], [0.305248, 2.019729, 13.310078], [-1.292406, 2.944512, 14.847325], [0.310254, 2.019311, 16.562478], [3.511064, 2.017102, 13.300997], [1.911328, 2.942281, 14.847439], [3.51283, 2.018956, 16.56161], [-1.289353, 4.794101, 13.303546], [0.310651, 0.17013, 14.847707], [-1.289987, 4.792674, 16.561782], [1.913221, 4.788797, 13.30615], [3.513703, 0.170122, 14.846535], [1.912036, 4.792059, 16.562042]]}}, "run_times": ["r²SCAN+rVV10 relaxation of a free sheet in VASP, on 9×9 k-points (3 atoms): 256 s on 16 vCPUs (AMD EPYC).", "r²SCAN and HSE06 bands of a free sheet in VASP, on 18×18 k-points, 2 runs (3 atoms): 174 to 591 s each on 16 vCPUs (AMD EPYC, Intel Xeon).", "r²SCAN bands of a free sheet with spin–orbit coupling in VASP, on 36×36 k-points, 2 runs (3 atoms): 240 to 524 s each on 16 vCPUs (AMD EPYC, Intel Xeon).", "r²SCAN+rVV10 relaxation of a free sheet in VASP, on 10×10 k-points (3 atoms): 328 s on 16 vCPUs (Intel Xeon).", "r²SCAN+rVV10 search for the stack's spacing in VASP, on 4×4 k-points (21 atoms): 390 s on 16 vCPUs (AMD EPYC).", "r²SCAN+rVV10 relaxation of the stack in VASP, on 4×4 k-points (21 atoms): 573 s on 16 vCPUs (Intel Xeon).", "r²SCAN+rVV10 energy and dipole of the stack in VASP, on 4×4 k-points (21 atoms): 304 s on 16 vCPUs (AMD EPYC).", "r²SCAN+rVV10 energy and dipole of the stack's lower sheet in VASP, on 4×4 k-points (9 atoms): 126 s on 16 vCPUs (AMD EPYC).", "r²SCAN+rVV10 energy and dipole of the stack's upper sheet in VASP, on 4×4 k-points (12 atoms): 179 s on 16 vCPUs (Intel Xeon)."]}